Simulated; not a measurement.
{"formula": "MgGaAlO4", "space_group": "P4_122", "property": "band gap", "method": {"name": "HSE06, without phonons or spin–orbit coupling, but for the values that name the coupling", "program": "dft", "known_error": "In our tests on crystals other than halides to which it gave 4 to 6 eV, HSE06 missed 14 measured band gaps by 0.4 eV on average, nearly always too narrow, and 28 edges of absorption by as much, either way."}, "caution": "The crystal's structure or ground state is in some doubt; see the notes after the results.", "structure": {"cell": {"a": 5.774, "c": 8.158}, "sites": [["Mg", "4a", 0, 0.2442, 0], ["Ga", "4b", 0.5, 0.2418, 0], ["Al", "4c", 0.2535, 0.2535, 0.375], ["O", "8d", 0.0036, 0.2579, 0.7477], ["O", "8d", 0.2579, 0.4927, 0.9932]], "relaxed_in": "r²SCAN", "starting_structure": "a calculated one from the Open Quantum Materials Database"}, "values": {"band_gap_eV": 5.9, "gap_type": "indirect", "valence_top_at": "X", "conduction_bottom_at": "Γ", "least_direct_gap_eV": 5.94, "least_direct_gap_at": "Γ", "band_gap_with_spin_orbit_eV": 5.9}, "ground_state": {"method": "r²SCAN", "program": "dft", "energy_above_hull_meV_per_atom": 55, "band_gap_eV": 4.89, "magnetic_order": "none"}, "notes_on_the_results": {"notes": ["Spin–orbit coupling doesn't change the gap in r²SCAN on this structure, and so is taken not to change HSE06's.", "The remaining notes are on the crystal's structure and ground state.", "The crystal lies 55 meV per atom above another structure of this formula, one from OQMD in space group P4_122 too but with its atoms arranged differently."]}, "run_times": {"this_property": ["HSE06 single point with band energies (28 atoms, 32 k-points, bands at 1 k-point): 29 s on 16 vCPUs (AMD EPYC).", "r²SCAN+SOC single point with band energies (28 atoms, 36 k-points, with a search for the band edges over many further k-points): 71 s on 16 vCPUs (AMD EPYC).", "Together these used 27 vCPU-minutes.", "Of these, the runs added for a study of the band edges with spin–orbit coupling (methods run: r²SCAN+SOC) used 19 vCPU-minutes.", "A calculation may also rest on runs that weren't added for it."]}}